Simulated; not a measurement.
{"material": "amorphous SiO₂/largely crystalline HfO₂ with an oxide layer of 75% Ca and 25% Li", "family": "dipole layers between amorphous silica and largely crystalline hafnia", "design": {"dopant": "Ca", "codopant": "Li", "share": 25}, "added_cations_1e14_per_cm2": {"Ca": 5.44, "Li": 1.81}, "method": "Learned potentials made this structure. NEP89 quenched the two films, and PET-MAD relaxed them, and then, with every mass set to 25 u, melted the middle of the stack at 5000 K, held it at 3200 K for 4.5 ps, cooled it to 1400 K in 9 ps and then to 100 K, and relaxed it. r²SCAN at 500 eV (PAW, Γ point, dipole correction) then relaxed it for up to 12 steps, towards 0.12 eV/Å. Atoms tagged 0 stayed where the potentials put them, and those tagged 2 moved as one body. The undoped stacks' and crystalline oxides' values were calculated beforehand in the DFT code, with the same PAW files. A threshold shift is the vacuum step of a blank, which is the same stack with a layer of HfO₂, less this stack's.", "check_against_measurements": "This method missed its check: for six elements, differences between mean shifts were 0.32 V off, where 0.25 was allowed and predicting no change gives 0.44. That supports a large change's direction, and not its size. The other quantities are unchecked. No measured shift was compared for Ca. No measured shift was compared for Li.", "limits": "There is no silicon channel, gate metal or fixed charge, and the layer was put at the interface by hand. The potentials have no explicit long-range electrostatics. PET-MAD's energies favour large dipoles more than r²SCAN's do, so it probably exaggerates differences between layers. The slab's free faces can set its gap. The melt's height is fixed by an assumed volume for each oxide, which the added thickness mostly repeats.", "note": "This is one small glass. Its step scatters from glass to glass by 0.6 to 1.2 V, depending on the layer, so only the mean of many is a prediction. A state's shares are as the DFT code divides it among the atoms, and another division would give other shares.", "zero_of_the_shifts": "The blank only adds HfO₂ to HfO₂, which should shift nothing, yet its vacuum step lies 0.26 ± 0.05 V from that of the stack with no layer, for an unknown cause. So the zero of these shifts is unsure by about that much, and those from the blank were mostly more negative than the measured ones.", "threshold_shift_of_all_cells_V": {"mean": -0.834, "standard_error": 0.082, "cells": 124, "mean_from_the_stack_with_no_layer": -0.563}, "r2SCAN": {"vacuum_step_hafnia_less_silica_eV": -0.056, "slab_gap_eV": 4.189, "highest_filled_state_shares": {"Si": 0.0, "O": 0.95, "Hf": 0.05, "Ca": 0.0, "Li": 0.0}, "lowest_empty_state_shares": {"Si": 0.28, "O": 0.65, "Hf": 0.01, "Ca": 0.04, "Li": 0.02}, "threshold_shift_V": -1.472, "largest_force_left_eV_per_angstrom": 0.097, "dopants": {"Ca": {"effective_coordination_number": 4.95, "oxygen_bond_angstrom": 2.357, "share_of_its_oxygens_on_Si": 0.64, "share_of_its_oxygens_on_Hf": 0.68}, "Li": {"effective_coordination_number": 2.75, "oxygen_bond_angstrom": 1.977, "share_of_its_oxygens_on_Si": 1.0, "share_of_its_oxygens_on_Hf": 0.0}}, "Si_O_Si_bridges": 38, "oxygens_on_one_Si": 20, "O_O_bonds": 0}, "structure_from_the_learned_potentials": {"cell_angstrom": [10.5, 10.5, 28.0], "elements": "Si O O O O O O O O O Si O Si O O Si Si Si O O O O Si O O O O O Si O O Si O O O Si Si O O O O O O O O Si O Si O O Si Si Si O Si Si Si Si O O Si O O Si O O O Si O O Si O O O Hf Hf Hf O O Hf Hf O O O O Hf O O O Hf O O Hf O O O Hf O O Hf Hf Hf O Hf O O O O Hf O Hf O O O Hf Hf O O O O Hf O Hf O Hf O O O O Hf O O O O O O O Hf O O O O Hf Hf O O Ca O O Li Ca O Ca Li O Ca O Ca Ca", "tags": "101111111000101100001001001001001111110001001000101111111000110011000111211211111111222211121212121221211221222221112122212122121222112111211222111111111111111", "positions_angstrom": [[8.79, 5.233, 10.405], [1.604, 3.578, 8.424], [8.904, 1.591, 9.57], [9.955, 4.65, 9.481], [7.243, 8.328, 11.802], [8.079, 9.561, 9.435], [8.11, 3.944, 13.91], [7.67, 4.061, 10.89], [4.213, 6.234, 10.598], [5.848, 6.997, 8.787], [1.526, 3.075, 6.891], [8.261, 9.441, 5.16], [9.468, 1.127, 11.052], [1.726, 1.472, 6.826], [2.982, 0.162, 9.944], [1.773, 10.016, 10.77], [8.939, 3.014, 5.806], [4.393, 4.19, 6.833], [9.164, 0.213, 7.283], [5.529, 4.785, 5.775], [4.867, 1.892, 9.96], [5.599, 0.946, 5.988], [9.341, 0.075, 5.665], [9.686, 2.296, 12.091], [7.541, 5.536, 7.344], [2.897, 3.779, 6.227], [3.256, 4.46, 12.907], [0.413, 10.182, 5.403], [8.28, 0.438, 8.603], [0.276, 0.123, 13.828], [4.138, 5.215, 8.066], [7.196, 8.347, 5.792], [1.827, 5.057, 10.512], [7.079, 4.018, 16.581], [3.343, 7.678, 8.434], [6.895, 0.307, 15.214], [1.773, 8.036, 8.572], [7.223, 6.132, 15.1], [1.435, 9.415, 7.643], [3.192, 10.084, 5.755], [8.231, 4.339, 5.103], [5.658, 9.969, 10.431], [5.116, 2.912, 7.529], [6.744, 0.899, 8.318], [8.24, 6.544, 9.614], [7.1, 5.345, 5.785], [7.702, 2.66, 6.83], [7.386, 6.855, 8.288], [1.042, 6.529, 8.4], [7.171, 6.848, 5.104], [1.019, 5.002, 9.161], [4.335, 6.538, 9.031], [2.508, 4.053, 14.33], [8.191, 0.212, 11.612], [4.57, 0.352, 9.539], [7.199, 9.57, 10.839], [8.016, 4.729, 15.418], [1.708, 10.411, 6.387], [7.702, 8.119, 7.322], [9.097, 1.572, 5.014], [7.688, 4.736, 12.503], [1.182, 8.05, 13.597], [4.488, 10.1, 7.984], [6.295, 1.896, 7.127], [1.495, 8.508, 10.134], [6.242, 5.355, 12.632], [5.653, 8.899, 5.81], [4.717, 10.113, 6.375], [10.487, 3.394, 6.317], [1.963, 5.579, 14.756], [1.583, 9.65, 13.724], [0.331, 0.273, 10.746], [4.738, 5.907, 22.986], [1.232, 2.408, 19.404], [6.909, 7.702, 18.861], [6.177, 9.41, 21.459], [10.025, 2.002, 14.097], [3.494, 5.849, 18.736], [9.262, 3.95, 18.512], [7.47, 0.492, 18.686], [2.28, 7.435, 18.779], [1.318, 0.915, 17.248], [6.216, 9.509, 19.422], [6.298, 5.806, 19.359], [2.296, 5.909, 22.934], [0.926, 2.409, 21.454], [9.989, 9.408, 22.985], [5.062, 0.66, 21.168], [0.934, 5.917, 19.368], [7.93, 7.748, 16.158], [1.184, 4.126, 17.388], [10.311, 7.659, 21.171], [4.569, 9.164, 16.059], [5.063, 7.658, 21.172], [4.032, 7.528, 14.787], [10.312, 4.16, 21.17], [10.47, 2.364, 17.687], [2.296, 2.409, 22.927], [6.976, 0.818, 16.778], [8.842, 4.157, 22.562], [6.18, 2.408, 21.464], [7.326, 4.198, 18.661], [9.989, 5.908, 22.985], [10.249, 5.584, 17.633], [5.276, 0.455, 14.992], [5.062, 4.157, 21.171], [2.338, 0.656, 20.972], [1.27, 3.009, 14.148], [0.927, 5.91, 21.459], [2.296, 9.412, 22.932], [3.59, 4.156, 22.56], [7.547, 2.411, 22.941], [7.59, 4.154, 20.978], [4.063, 0.04, 17.514], [2.557, 4.125, 18.886], [2.094, 7.435, 15.408], [7.59, 0.664, 20.978], [9.599, 2.434, 15.94], [7.589, 7.658, 20.978], [4.737, 9.408, 22.983], [3.59, 0.657, 22.557], [6.616, 2.392, 19.156], [6.176, 5.907, 21.461], [5.922, 7.946, 17.128], [3.591, 7.657, 22.561], [7.547, 9.412, 22.932], [9.35, 0.912, 18.491], [2.34, 4.16, 20.973], [6.938, 9.149, 15.056], [8.841, 7.658, 22.561], [9.99, 2.407, 22.982], [10.311, 0.658, 21.167], [0.866, 7.251, 17.176], [8.343, 6.455, 17.895], [4.738, 2.406, 22.986], [3.675, 2.555, 18.5], [9.497, 5.2, 15.821], [2.606, 0.736, 18.723], [7.547, 5.91, 22.934], [2.474, 9.618, 15.069], [8.256, 9.007, 17.947], [2.339, 7.658, 20.977], [0.927, 9.409, 21.458], [8.842, 0.658, 22.562], [1.514, 9.39, 19.211], [2.314, 9.945, 12.294], [3.738, 3.834, 10.801], [8.1, 0.85, 14.302], [3.728, 3.685, 15.342], [6.708, 2.463, 10.146], [5.013, 5.511, 14.534], [8.993, 5.66, 11.987], [8.797, 9.203, 13.451], [5.975, 6.899, 11.529], [3.159, 8.097, 17.112], [2.299, 6.461, 12.137], [9.563, 8.456, 15.476], [10.435, 9.564, 17.37], [4.825, 2.115, 16.574]]}, "structure_after_r2SCAN": {"cell_angstrom": [10.5, 10.5, 28.0], "elements": "Si O O O O O O O O O Si O Si O O Si Si Si O O O O Si O O O O O Si O O Si O O O Si Si O O O O O O O O Si O Si O O Si Si Si O Si Si Si Si O O Si O O Si O O O Si O O Si O O O Hf Hf Hf O O Hf Hf O O O O Hf O O O Hf O O Hf O O O Hf O O Hf Hf Hf O Hf O O O O Hf O Hf O O O Hf Hf O O O O Hf O Hf O Hf O O O O Hf O O O O O O O Hf O O O O Hf Hf O O Ca O O Li Ca O Ca Li O Ca O Ca Ca", "tags": "101111111000101100001001001001001111110001001000101111111000110011000111211211111111222211121212121221211221222221112122212122121222112111211222111111111111111", "positions_angstrom": [[8.741, 5.176, 10.388], [1.604, 3.578, 8.424], [8.912, 1.569, 9.568], [9.943, 4.621, 9.488], [7.2, 8.242, 11.728], [8.061, 9.538, 9.392], [7.94, 3.695, 13.783], [7.609, 3.99, 10.787], [4.199, 6.225, 10.59], [5.848, 6.997, 8.787], [1.526, 3.075, 6.891], [8.261, 9.441, 5.16], [9.467, 1.057, 11.034], [1.726, 1.472, 6.826], [2.982, 0.07, 9.964], [1.753, 9.934, 10.761], [8.939, 3.014, 5.806], [4.393, 4.19, 6.833], [9.164, 0.213, 7.283], [5.529, 4.785, 5.775], [4.814, 1.859, 9.929], [5.599, 0.946, 5.988], [9.341, 0.075, 5.665], [9.638, 2.228, 12.072], [7.541, 5.536, 7.344], [2.897, 3.779, 6.227], [3.176, 4.247, 12.869], [0.413, 10.182, 5.403], [8.28, 0.438, 8.603], [0.169, -0.09, 13.756], [4.138, 5.215, 8.066], [7.196, 8.347, 5.792], [1.812, 5.067, 10.5], [6.951, 3.698, 16.472], [3.328, 7.666, 8.424], [6.745, 0.012, 15.099], [1.752, 8.009, 8.549], [7.106, 5.838, 15.013], [1.435, 9.415, 7.643], [3.192, 10.084, 5.755], [8.231, 4.339, 5.103], [5.659, 9.954, 10.418], [5.116, 2.912, 7.529], [6.744, 0.899, 8.318], [8.246, 6.517, 9.603], [7.1, 5.345, 5.785], [7.702, 2.66, 6.83], [7.386, 6.855, 8.288], [1.025, 6.502, 8.353], [7.171, 6.848, 5.104], [0.999, 4.999, 9.159], [4.332, 6.537, 9.029], [2.396, 3.818, 14.267], [8.219, 0.105, 11.576], [4.55, 0.311, 9.542], [7.189, 9.512, 10.801], [7.88, 4.424, 15.319], [1.708, 10.411, 6.387], [7.702, 8.119, 7.322], [9.097, 1.572, 5.014], [7.57, 4.594, 12.431], [1.045, 7.859, 13.479], [4.488, 10.1, 7.984], [6.295, 1.896, 7.127], [1.436, 8.454, 10.099], [6.116, 5.2, 12.543], [5.653, 8.899, 5.81], [4.717, 10.113, 6.375], [10.487, 3.394, 6.317], [1.796, 5.325, 14.673], [1.477, 9.438, 13.67], [0.349, 0.247, 10.713], [4.614, 5.519, 22.861], [1.095, 2.037, 19.28], [6.759, 7.318, 18.726], [6.053, 9.022, 21.334], [9.932, 1.779, 14.05], [3.358, 5.475, 18.613], [9.129, 3.613, 18.406], [7.304, 0.121, 18.575], [2.156, 7.063, 18.658], [1.157, 0.553, 17.135], [6.065, 9.12, 19.298], [6.184, 5.42, 19.228], [2.173, 5.521, 22.81], [0.803, 2.021, 21.329], [9.865, 9.021, 22.86], [4.938, 0.272, 21.043], [0.813, 5.543, 19.238], [7.814, 7.459, 16.046], [1.038, 3.76, 17.262], [10.187, 7.271, 21.046], [4.442, 8.824, 15.927], [4.939, 7.27, 21.047], [3.838, 7.252, 14.577], [10.189, 3.772, 21.045], [10.322, 2.009, 17.598], [2.173, 2.022, 22.802], [6.795, 0.495, 16.671], [8.719, 3.77, 22.438], [6.056, 2.021, 21.339], [7.195, 3.808, 18.564], [9.865, 5.521, 22.86], [10.116, 5.229, 17.511], [5.13, 0.146, 14.848], [4.938, 3.77, 21.046], [2.214, 0.269, 20.847], [1.183, 2.747, 14.099], [0.804, 5.522, 21.334], [2.173, 9.025, 22.807], [3.466, 3.769, 22.435], [7.424, 2.024, 22.816], [7.466, 3.767, 20.854], [3.917, -0.32, 17.382], [2.408, 3.762, 18.762], [1.894, 7.178, 15.319], [7.466, 0.276, 20.854], [9.43, 2.166, 15.864], [7.465, 7.271, 20.853], [4.614, 9.02, 22.858], [3.467, 0.269, 22.432], [6.46, 2.019, 19.042], [6.053, 5.52, 21.336], [5.778, 7.567, 16.986], [3.468, 7.269, 22.436], [7.423, 9.024, 22.807], [9.181, 0.571, 18.385], [2.216, 3.773, 20.848], [6.804, 8.851, 14.962], [8.718, 7.27, 22.437], [9.867, 2.02, 22.858], [10.187, 0.27, 21.042], [0.721, 6.923, 17.083], [8.247, 6.155, 17.766], [4.614, 2.018, 22.861], [3.518, 2.189, 18.366], [9.376, 4.87, 15.69], [2.462, 0.372, 18.597], [7.424, 5.522, 22.809], [2.337, 9.353, 15.027], [8.084, 8.685, 17.817], [2.216, 7.271, 20.852], [0.803, 9.021, 21.333], [8.719, 0.27, 22.437], [1.393, 9.019, 19.087], [2.267, 9.791, 12.286], [3.703, 3.776, 10.765], [7.967, 0.562, 14.218], [3.602, 3.45, 15.293], [6.656, 2.394, 10.108], [4.904, 5.25, 14.506], [8.877, 5.556, 11.989], [8.753, 8.974, 13.374], [5.891, 6.836, 11.56], [3.045, 7.716, 16.973], [2.374, 6.35, 12.197], [9.466, 8.164, 15.384], [10.272, 9.222, 17.329], [4.659, 1.784, 16.443]]}, "run_times": ["melt and quench of 2 cells with the learned potential PET-MAD, 64 runs (159 atoms): 1,928 to 5,851 s each on 4 vCPUs (AMD EPYC, Intel Xeon).", "r²SCAN relaxation, 124 runs (159 atoms): 124 to 1,254 s each on 16 vCPUs (AMD EPYC, Intel Xeon).", "HSE06 single point, 4 runs (159 atoms): 362 to 1,818 s each on 16 vCPUs (AMD EPYC, Intel Xeon)."]}